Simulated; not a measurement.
{"series": "Loss of OMe from Sn(OMe)Z3 as a radical, in the gas", "what_changes": "the ligand Z, which stays", "about": "These values are gathered from the members' own records, and the series may have further members that aren't given here. A pair of members is compared in the methods that have both. The methods disagree on it if two put it in opposite orders, each by more than any stated margin, and it's otherwise too close to tell if one is within that margin. Signs are counted likewise. A percentage is null where the mean size is within the margin. Agreement between methods doesn't show that they're right.", "quantities": [{"quantity": "the reaction's enthalpy at 298 K, in kJ/mol", "methods_and_checks": ["Single points, in Gaussian bases, on PBE0-D3(BJ) structures, with shared vibrational and spin–orbit terms. CCSD(T) is in a triple-zeta basis, with MP2's correction to quadruple zeta. A member may never have been made. The check that follows covers only the members that are marked as within it. On 36 measured main-group bond enthalpies (nearly all to H, halogens or alkyls, and none of them to Ga or In), ωB97M-V is off by a mean of 10 kJ/mol (3.1%), and passes the marks that were set beforehand."], "members": [{"member": "SnH3(OMe) (Z = H)", "ωB97M-V": 314.4, "PBE0-D3(BJ)": 300.2, "r²SCAN-D4": 295.6, "ωB97M(2)": 324.8, "CCSD(T)": 325.9}, {"member": "SnMe3(OMe) (Z = Me)", "ωB97M-V": 337.1, "PBE0-D3(BJ)": 321.1, "r²SCAN-D4": 316.3, "ωB97M(2)": 347.0, "CCSD(T)": 349.4}, {"member": "SnCl3(OMe) (Z = Cl)", "ωB97M-V": 293.9, "PBE0-D3(BJ)": 275.8, "r²SCAN-D4": 271.9, "ωB97M(2)": 308.8, "CCSD(T)": 310.0}, {"member": "Sn(OMe)4 (Z = OMe, methoxo)", "ωB97M-V": 297.2, "PBE0-D3(BJ)": 276.5, "r²SCAN-D4": 265.0, "ωB97M(2)": 309.4, "CCSD(T)": 315.8}], "agreement": {"margin": 4.0, "all methods": {"on_each_member's_sign": {"agree": 4, "disagree": 0}, "on_each_pair's_order": {"agree": 5, "disagree": 1}}, "PBE0-D3(BJ) against ωB97M-V": {"on_each_member's_sign": {"agree": 4, "disagree": 0}, "on_each_pair's_order": {"agree": 5, "disagree": 0, "too_close_to_tell": 1}, "mean_difference": -17.2, "mean_absolute_difference_as_percent_of_the_mean_size": 5.6, "mean_absolute_difference_in_changes_between_members_as_percent_of_their_mean_size": 14.7}, "r²SCAN-D4 against ωB97M-V": {"on_each_member's_sign": {"agree": 4, "disagree": 0}, "on_each_pair's_order": {"agree": 5, "disagree": 0, "too_close_to_tell": 1}, "mean_difference": -23.4, "mean_absolute_difference_as_percent_of_the_mean_size": 7.5, "mean_absolute_difference_in_changes_between_members_as_percent_of_their_mean_size": 28.2}, "ωB97M(2) against ωB97M-V": {"on_each_member's_sign": {"agree": 4, "disagree": 0}, "on_each_pair's_order": {"agree": 5, "disagree": 0, "too_close_to_tell": 1}, "mean_difference": 11.9, "mean_absolute_difference_as_percent_of_the_mean_size": 3.8, "mean_absolute_difference_in_changes_between_members_as_percent_of_their_mean_size": 11.4}, "CCSD(T) against ωB97M-V": {"on_each_member's_sign": {"agree": 4, "disagree": 0}, "on_each_pair's_order": {"agree": 5, "disagree": 0, "too_close_to_tell": 1}, "mean_difference": 14.6, "mean_absolute_difference_as_percent_of_the_mean_size": 4.7, "mean_absolute_difference_in_changes_between_members_as_percent_of_their_mean_size": 17.1}}}, {"quantity": "the length of the bond that breaks, in Å", "methods_and_checks": ["Relaxed in PBE0-D3(BJ), in the DFT code. On 33 measured gas-phase bond lengths, PBE0-D3(BJ) is off by a mean of 0.009 Å (0.5%), and passes the marks that were set beforehand."], "members": [{"member": "SnH3(OMe) (Z = H)", "PBE0-D3(BJ)": 1.97}, {"member": "SnMe3(OMe) (Z = Me)", "PBE0-D3(BJ)": 1.986}, {"member": "SnCl3(OMe) (Z = Cl)", "PBE0-D3(BJ)": 1.932}, {"member": "Sn(OMe)4 (Z = OMe, methoxo)", "PBE0-D3(BJ)": 1.945}]}]}